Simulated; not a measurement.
{"formula": "CsHgZnF6", "space_group": "Imma", "property": "band gap", "method": {"name": "HSE06, without phonons or spin–orbit coupling", "program": "dft", "known_error": "In our tests HSE06 and r²SCAN disagreed on which magnets are half-metals, as on Co₂MnSi and Co₂FeSi, and we have no test of one spin's gap against measurement."}, "notes": ["HSE06 exaggerates a metal's splitting of the spins, and can make a half-metal of one that really has no such gap, or no moments.", "The calculation keeps the crystal's symmetry, so it could miss a gap that needs orbitals or charges to order, or atoms to pair.", "The remaining notes are on the crystal's structure and ground state.", "Without a U, r²SCAN can turn an insulating oxide or halide with moments into a metal.", "r²SCAN can give a metal moments that are too large, or that the real one lacks, and can choose the wrong order."], "caution": "The crystal's structure or ground state is in some doubt; see the notes after the results.", "structure": {"cell": {"a": 7.533, "b": 7.9, "c": 10.608}, "sites": [["Cs", "4e", 0, 0.25, 0.595], ["Hg", "4a", 0, 0, 0], ["Zn", "4c", 0.25, 0.25, 0.25], ["F", "4e", 0, 0.25, 0.2894], ["F", "4e", 0, 0.25, 0.9005], ["F", "16j", 0.2236, 0.0712, 0.1196]], "relaxed_in": "r²SCAN", "starting_structure": "a calculated one from the Alexandria database"}, "values": {"band_gap_eV": 0.0, "gap_of_one_spin_eV": 4.76, "sizes_of_the_largest_moments_within_atomic_spheres_μB": {"Hg": 0.29, "F": 0.16}}, "ground_state": {"method": "r²SCAN", "program": "dft", "energy_above_hull_meV_per_atom": 18, "band_gap_eV": 0.0, "band_gap_with_spin_orbit_eV": 0.0, "magnetic_order": "ferromagnetic", "kind_of_order_is_decided_in_this_method": false}, "notes_on_the_results": {"notes": ["The bands touch, cross or nearly do, so any gap is under 0.05 eV.", "The band edges aren't followed once the gap has closed, so how far the bands overlap or have crossed is unknown.", "It is a half-metal in HSE06: the majority spin has a gap of 4.76 eV, with the Fermi level about 0.5 eV above the gap's lower edge.", "In r²SCAN it isn't a half-metal.", "The remaining notes are on the crystal's structure and ground state.", "The magnetic order is undecided, since the lowest states are too close to rank with confidence."]}, "run_times": {"this_property": ["HSE06 single point with band energies (18 atoms, 48 k-points, bands at 11 k-points, spin-polarised): 62 s on 16 vCPUs (AMD EPYC)."]}}